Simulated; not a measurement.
{"formula": "C25H31O2Rh", "space_group": "P1", "property": "band gap under pressure", "method": {"name": "r²SCAN+rVV10, from cells of slightly less and more volume with the shape and atoms relaxed, at 0 K", "program": "dft", "known_error": "In our tests of r²SCAN on nine mostly stiff crystals without moments, the gap's dE/d ln V was on average 1.0 eV from the measured one and its dE/dP 7 meV per GPa, though a soft crystal's error per GPa can be many times that."}, "notes": ["Its molecules, chains or layers are only weakly bound to one another, so the modulus, and any slope per GPa, is rough.", "The remaining notes are on the crystal's structure and ground state.", "In a crystal of molecules, the gap in r²SCAN+rVV10 was typically 35 to 45% narrower than by G₀W₀ in our tests."], "caution": "Some of these results are doubtful; see the notes after them.", "values": {"gap_slope_with_pressure_meV_per_GPa": -36.0, "gap_slope_with_log_volume_eV": 0.45, "least_direct_gap_slope_with_log_volume_eV": 0.45, "hydrostatic_bulk_modulus_GPa": 12.4}, "structure": {"cell": {"a": 6.205, "b": 8.365, "c": 10.034, "alpha": 72.69, "beta": 84.49, "gamma": 89.39}, "sites": [["Rh", "1a", -0.0039, -0.0017, 0.0025], ["H", "1a", 0.05, 0.0491, 0.3679], ["H", "1a", 0.1211, 0.2738, 0.1675], ["H", "1a", 0.0928, 0.7173, 0.7012], ["H", "1a", 0.1394, 0.8495, 0.2479], ["H", "1a", 0.2096, 0.6689, 0.5506], ["H", "1a", 0.1906, 0.5138, 0.7143], ["H", "1a", 0.2286, 0.5934, 0.219], ["H", "1a", 0.2712, 0.4767, 0.966], ["H", "1a", 0.3865, 0.0672, 0.0847], ["H", "1a", 0.4761, 0.5323, 0.0547], ["H", "1a", 0.4701, 0.9505, 0.5225], ["H", "1a", 0.56, 0.2092, 0.5067], ["H", "1a", 0.5092, 0.7969, 0.13], ["H", "1a", 0.5455, 0.4317, 0.9259], ["H", "1a", 0.5307, 0.1157, 0.2099], ["H", "1a", 0.5631, 0.4372, 0.2856], ["H", "1a", 0.5182, 0.818, 0.2979], ["H", "1a", 0.5747, 0.4667, 0.6706], ["H", "1a", 0.6033, 0.6311, 0.5128], ["H", "1a", 0.6679, 0.1803, 0.9066], ["H", "1a", 0.7113, 0.8307, 0.914], ["H", "1a", 0.7378, 0.0357, 0.692], ["H", "1a", 0.7779, 0.6222, 0.6436], ["H", "1a", 0.8191, 0.6817, 0.8361], ["H", "1a", 0.8402, 0.8867, 0.6113], ["H", "1a", 0.7758, 0.0317, 0.3464], ["H", "1a", 0.8545, 0.3172, 0.216], ["H", "1a", 0.8677, 0.7049, 0.1696], ["H", "1a", 0.8913, 0.299, 0.6059], ["H", "1a", 0.8933, 0.5262, 0.3825], ["H", "1a", 0.9754, 0.3221, 0.9488], ["C", "1a", 0.0361, 0.3271, 0.5331], ["C", "1a", 0.0384, 0.455, 0.4083], ["C", "1a", 0.2064, 0.1018, 0.7073], ["C", "1a", 0.2214, 0.2334, 0.5694], ["C", "1a", 0.2209, 0.6476, 0.6627], ["C", "1a", 0.2273, 0.4943, 0.3176], ["C", "1a", 0.3115, 0.8249, 0.8616], ["C", "1a", 0.3216, 0.9535, 0.7319], ["C", "1a", 0.4116, 0.2746, 0.4787], ["C", "1a", 0.4138, 0.4049, 0.3542], ["C", "1a", 0.4379, 0.5235, 0.9531], ["C", "1a", 0.4439, 0.7009, 0.687], ["C", "1a", 0.4676, 0.6909, 0.8428], ["C", "1a", 0.4837, 0.8937, 0.6343], ["C", "1a", 0.5439, 0.0535, 0.1277], ["C", "1a", 0.5898, 0.8661, 0.1885], ["C", "1a", 0.6117, 0.6007, 0.626], ["C", "1a", 0.6945, 0.7764, 0.8288], ["C", "1a", 0.7094, 0.9109, 0.6835], ["C", "1a", 0.7173, 0.1409, 0.0127], ["C", "1a", 0.8289, 0.829, 0.1785], ["C", "1a", 0.8994, 0.2231, 0.0372], ["C", "1a", 0.9547, 0.2267, 0.1793], ["C", "1a", 0.9374, 0.0531, 0.2896], ["C", "1a", 0.9884, 0.9138, 0.2235], ["O", "1a", 0.0706, 0.1367, 0.7995], ["O", "1a", 0.2046, 0.8127, 0.9785]], "relaxed_in": "r²SCAN+rVV10", "starting_structure": "a measured one from the Crystallography Open Database"}, "ground_state": {"method": "r²SCAN+rVV10", "program": "dft", "energy_above_hull_meV_per_atom": 138, "band_gap_eV": 2.32, "magnetic_order": "none"}, "notes_on_the_results": {"notes": ["With 2% less and more volume (steps of 0.02 in ln V), and the shape and atoms relaxed, the pressure changes by +0.27 and −0.22 GPa, which is a bulk modulus of 12.4 GPa. Each 1% of volume changes a by 0.35%, b by 0.33% and c by 0.34%, and the angles too.", "The r²SCAN+rVV10 gap changes by −9 meV when squeezed and by +9 meV when stretched, so dE/d ln V is 0.45 eV and dE/dP is −36.0 meV per GPa.", "The gap stays direct, so the least direct gap has nearly the same slope.", "A slope of under 1 eV in the volume is within the method's error, so even its sign is unsure.", "The remaining notes are on the crystal's structure and ground state.", "Its volume ends 7% smaller than in the measured structure from which it began. The calculation leaves out thermal and zero-point expansion."]}, "run_times": {"this_property": ["r²SCAN+rVV10 relaxation in a fixed cell, 11 runs (59 atoms, 90 k-points): from 57 s (4 steps) to 4.8 min (9 steps) on 16 vCPUs, summing to 28 min.", "r²SCAN+rVV10 single point with band energies, 3 runs (59 atoms, 24 k-points): from 44 s (bands at 53 k-points) to 74 s (bands at 81 k-points) on 16 vCPUs (Intel Xeon), summing to 3.0 min.", "Together these used 8.4 vCPU-hours."]}}